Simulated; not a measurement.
{"formula": "Ce3MgAlS7", "space_group": "P6_3", "property": "orbital make-up of the electronic states", "method": {"name": "r²SCAN, with Löwdin's projections of the states", "program": "our DFT code", "known_error": "In our tests on 61 crystals, our DFT code and VASP agreed within 0.05 eV on a centre and 1 point on a share nine times in ten, but another choice of orbitals often changes a share by 10 to 60% of itself, and typically moves a centre by 0.1 eV, or by 0.3 for an early metal's d and 0.7 for a metal's p."}, "notes": ["Our DFT code projects the states on free atoms' orbitals, made orthogonal by Löwdin's method, and our own script averages over energy, so counts and shares are approximate.", "A shell's centre is the mean energy of the middle 80% of its filled states, over all its element's atoms, and its marks are the means around their 10% and 90% points. Its count includes its share of the bonds, so a formally empty shell has one too.", "Energies are from the valence-band top, and states are counted down to −12 eV, or −17 for Ce 5d, Al 3p and S 3p. A shell may have gaps between its marks, so its centre is a mean and needn't be a level. Weight in a distant band can pull a mark far out, and the centre too.", "The shares of the highest filled and the lowest empty state are means over any states that are degenerate with them. Those within 0.3 eV can differ, since a flatter band nearby can outweigh that state.", "The rest of the states lies in shells that aren't named, such as most elements' outer s, or in no orbital, as between the atoms. Most metals' empty p shells aren't projected on, so their neighbours' counts and shares take in part of that weight.", "The d shell of Ce is wide enough to take in part of the neighbours' states, so its weight in the filled states can be too high.", "These states are calculated without spin–orbit coupling, which would split Ce 4f.", "The remaining notes are on the crystal's structure and ground state.", "r²SCAN leaves the 4f electron of trivalent Ce at the Fermi level, which can make an insulator a metal. A partly filled 4f shell has several states in r²SCAN, and a calculation can end in one that is up to 0.1 eV per atom above the lowest.", "r²SCAN can choose the wrong magnetic order, or give one to a crystal that really has none."], "caution": "The crystal's structure or ground state is in some doubt; see the notes after the results.", "structure": {"cell": {"a": 10.133, "c": 6.116}, "sites": [["Ce", "6c", 0.1421, 0.3767, 0], ["Mg", "2a", 0, 0, 0.2965], ["Al", "2b", "1/3", "2/3", 0.42], ["S", "2b", "1/3", "2/3", 0.7839], ["S", "6c", 0.0918, 0.2361, 0.5537], ["S", "6c", 0.1008, 0.5809, 0.2723]], "relaxed_in": "r²SCAN", "starting_structure": "a calculated one from the Materials Project"}, "values": {"filled_shells": {"Ce 5d": {"electrons_per_atom": 1.7, "centre_eV": null, "lower_mark_eV": null, "upper_mark_eV": -2.3}, "Ce 4f": {"electrons_per_atom": 1.2, "centre_eV": -0.26, "lower_mark_eV": -2.4, "upper_mark_eV": 0.0}, "Al 3p": {"electrons_per_atom": 1.6, "centre_eV": null, "lower_mark_eV": null, "upper_mark_eV": -3.0}, "S 3p": {"electrons_per_atom": 4.8, "centre_eV": -3.12, "lower_mark_eV": -4.9, "upper_mark_eV": -1.9}}, "shares_within_0.3_eV_of_the_valence_band_top_percent": {"Ce 4f": 98, "S 3p": 1}, "shares_within_0.3_eV_of_the_conduction_band_bottom_percent": {"Ce 4f": 95, "Ce 5d": 2, "S 3p": 2, "the rest": 1}, "shares_of_the_highest_filled_state_percent": {"Ce 4f": 96, "S 3p": 3, "Ce 5d": 1}, "shares_of_the_lowest_empty_state_percent": {"Ce 4f": 90, "Ce 5d": 7, "S 3p": 1, "the rest": 2}, "other_spins_edge_below_the_valence_band_top_eV": 1.28, "other_spins_edge_above_the_conduction_band_bottom_eV": 0.56, "top_and_bottom_have_opposite_spins": false}, "ground_state": {"method": "r²SCAN", "program": "our DFT code", "energy_above_hull_meV_per_atom": 0, "magnetic_order": "ferromagnetic", "kind_of_order_is_decided_in_this_method": false}, "notes_on_the_results": {"notes": ["Part of Ce 5d lies far down, among the s bands, which pull its lower mark down to −12.7 eV, and can pull its centre too, which comes out at −4.49 eV, so neither is given as a value.", "Part of Al 3p lies far down, among the s bands, which pull its lower mark down to −12.9 eV, and can pull its centre too, which comes out at −7.23 eV, so neither is given as a value.", "The remaining notes are on the crystal's structure and ground state.", "The magnetic order is undecided, since the runs disagree on how the lowest states rank.", "Beside the open 4f shell of trivalent Ce, the gap in r²SCAN usually opens at the 4f levels, and one of this size was typically a third of HSE06's in our tests."]}, "run_times": {"this_property": ["Our DFT code, r²SCAN single point with density of states (24 atoms, 80 k-points, 441-point k-mesh for the density of states, spin-polarised): 6.8 min on 16 vCPUs (AMD EPYC)."]}}